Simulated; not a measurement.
{"series": "Guests put into the same voids of amorphous Mo₂C, in which only the guest changes", "guest": "Sn", "host": "amorphous Mo₂C", "what": "One extra Sn atom, put in turn into each cell's roomiest void and the roomiest that lies 4.5 Å or more from that, and the lowest way that was found out of the place in which it comes to rest. That can be the site of a host atom, which it has pushed away. These are single hops, often uphill or with neighbours moving too, and not a path across the film.", "method": "Plane-wave PAW DFT in our DFT code, in neutral cells at the host's own lattice, with a Gaussian smearing of 0.1 eV and no vibrational terms. r²SCAN relaxed the atoms to about 0.025 eV/Å, and ran climbing-image elastic bands to 0.06, at the one k-point (¼, ¼, ¼) and without the program's default test that a top has only one unstable direction. Its energies are single points with a search for lower electronic states, on a shifted 2×2×2 mesh, with a smooth cutoff centred on 510 eV, and are extrapolated to no smearing. PBEsol and RPBE have the same structures, scaled to the host's volume in that functional, with no relaxation or search of their own, so a very low barrier can come out negative. They start from r²SCAN's state, or for a foreign guest from V to Ni afresh, with a moment on it.", "search": "The learned potential PET-MAD-S 1.6 let the guest fall, up to six times, to any lower state that it found within 2 Å or behind a barrier under 0.3 eV. It then pulled it in up to 16 directions until it rested in a well 2 Å or more away, and relaxed up to six of those paths. r²SCAN ran up to four of the lowest. From r²SCAN's start, another learned potential then made bands to up to 32 points around the guest, and r²SCAN ran up to three of the lowest. Where r²SCAN met a lower start, both searches proposed again from there, for up to six rounds in all. r²SCAN's lowest band from the last start that moves the guest 1.8 Å or more is given, with any that ends in a well preferred. In 3 of the voids a like guest's result pointed to a much lower path or site, so its path, or its whole structure with this guest in its place, was tried too, with more rounds from any lower start. ", "definitions": "The solution energy is the cell's with the guest, less the host's and that of an atom of the guest's element. Where the host relaxed to a lower state once the guest was taken out, that state is the reference (host_settled_by_eV). The barrier is the path's top over its start, and the top over the element is the sum of those two. Any settling of the glass along the path counts in its top and end. An element's reference is its crystal, relaxed in each functional: white (β) Sn. A rate is (kT/h) exp(−barrier/kT), with that prefactor assumed, for a guest that is already at the start. It ignores the hop back, and so is no rate of diffusion. Neighbours lie within 0.45 Å of the sum of the two covalent radii. Charges and volumes are Bader's, and are null where the program warned of unstable basins at or beside the guest, and for Be, whose charges proved erratic. Moments are Hirshfeld's, and in a host that is otherwise no magnet a small one on the cell alone may be an artefact. atoms_near lists those within 3.6 Å of the guest, by their x, y and z from it in Å. band is at the one k-point, and gives each image's distance of the guest from its start in Å, and its energy in eV. Of the other bands, an unfinished one was usually stopped as too high, so its top is no saddle, and one to no well ends under 0.05 eV below its top. band's_warnings are the program's own codes. estimated_change_at_a_relaxed_volume_eV comes from the pressures and the bulk modulus, and isn't included in any value.", "lab_check": "This missed its check. It rests on three loose measurements of Cu's activation energy, with a mark of 25% on average. The last probably includes the energy of solution, and our mean top over the element is 58% under it. We found no value that we could use for amorphous Ta–N, Ta–Si–N, Ti–Si–N, W–N or a carbide. In 32 scored cases in metallic glasses the same barrier was on average 53% off, and too low in all. So these single hops' barriers and rates shouldn't be taken for those of long-range diffusion. No solution energy was checked.", "known_errors": "Sites differ, so in nitrides and carbides a case's mean solution energy has a standard error of about 0.24 eV (34% of its typical size), and its mean barrier one of 0.23 eV (18%). In other hosts those are 0.16 eV (26%) and 0.18 eV (16%). A missed path leaves a barrier too high, and a missed site leaves a solution energy too high and usually its barrier too low. A settling of the glass that no run exposed counts as binding, and leaves a solution energy too low. The later rounds of the search lowered the first round's top by over 0.1 eV in 161 of 791 voids. In 5% of hops the motion across the top is chiefly the host's, so the barrier of the guest's own step may differ. In 15 cases, a search twice as hard from another seed moved 90 solution energies by a mean of 0.24 eV (31% of their mean size): 22 down and 14 up by over 0.1 eV, and at worst by 2.0. It moved 88 barriers by a mean of 0.29 eV (22% of their mean size): 22 down and 24 up by over 0.1 eV, and at worst by 2.5. It moved those 15 cases' mean barriers by a mean of 0.16 eV (12% of their mean size). Going from the one k-point to the mesh moved 1309 barriers of voids and vacancies by a mean of 0.05 eV (5% of their mean size), and a 3×3×3 mesh then moved 16 voids' barriers by a mean of 0.02 eV (1% of their mean size). VASP's r²SCAN, on the same structures, differed from 23 barriers by a mean of 0.005 eV (0.5% of their mean size). The test of a top's order left 13 voids' barriers unchanged, 12 of them in metallic glasses. Three more, in trial cells of nitrides, gave no comparison, as the repeat found a lower start. No larger cell was tried.", "the_host": {"cells": "3 periodic cells with no surface, chosen from four or five for a low energy and no strong Bragg peak, though so small a cell can be partly ordered or demixed. Learned potentials quenched them from the melt (NEP89, under 1 GPa, at about 40 and 200 K/ps). The learned PET-MAD-S 1.6 annealed each briefly and kept whichever of 470 or more local disturbances, swaps of unlike atoms among them, lowered it, and r²SCAN relaxed it to about zero stress. Such a glass can still settle further, and a deposited film can be more porous, less pure or crystalline.", "atoms_in_a_cell": {"C": 36, "Mo": 72}, "in_r²SCAN_without_spin": {"density_g_cm3": 9.02, "one_cell's_rough_bulk_modulus_GPa": 280, "states_at_the_Fermi_level_per_eV_and_atom": 0.53, "mean_Bader_charges_e": {"C": -1.48, "Mo": 0.74}}}, "over_the_voids": {"solution_energy_eV": {"count": 6, "mean": {"r²SCAN": 1.55, "PBEsol": 1.35, "RPBE": 1.63}, "r²SCAN's_range": [2.63], "r²SCAN's_standard_error": 0.38, "methods'_agreement_beyond_0.05_eV": {"on_each_member's_sign": {"agree": 6, "disagree": 0}, "on_each_pair's_order": {"agree": 13, "disagree": 0, "too_close_to_tell": 2}}}, "barrier_eV": {"count": 6, "mean": {"r²SCAN": 1.65, "PBEsol": 1.65, "RPBE": 1.57}, "r²SCAN's_range": [1.18, 2.38], "r²SCAN's_standard_error": 0.19, "methods'_agreement_beyond_0.05_eV": {"on_each_member's_sign": {"agree": 6, "disagree": 0}, "on_each_pair's_order": {"agree": 13, "disagree": 0, "too_close_to_tell": 2}}}, "top_over_the_element_eV": {"count": 6, "mean": {"r²SCAN": 3.2, "PBEsol": 3.0, "RPBE": 3.2}, "r²SCAN's_range": [2.0, 4.06], "r²SCAN's_standard_error": 0.32, "methods'_agreement_beyond_0.05_eV": {"on_each_member's_sign": {"agree": 6, "disagree": 0}, "on_each_pair's_order": {"agree": 13, "disagree": 2}}}}, "voids": [{"cell": 1, "doubts": ["Some of these results are doubtful; see the notes after them."], "solution_energy_eV": {"r²SCAN": 0.84, "PBEsol": 0.71, "RPBE": 0.99}, "barrier_eV": {"r²SCAN": 1.95, "PBEsol": 1.89, "RPBE": 1.87}, "top_over_the_element_eV": {"r²SCAN": 2.79, "PBEsol": 2.59, "RPBE": 2.86}, "end_over_start_eV": {"r²SCAN": 1.7, "PBEsol": 1.66, "RPBE": 1.63}, "log10_of_the_hop's_rate_per_s": {"100 °C": {"r²SCAN": -13.4, "PBEsol": -12.6, "RPBE": -12.4, "spread": 1.0}, "400 °C": {"r²SCAN": -1.4, "PBEsol": -1.0, "RPBE": -0.9, "spread": 0.5}}, "in_r²SCAN": {"start's_distance_from_the_void_Å": 0.9, "at_the_start": {"neighbours": {"Mo": {"count": 7, "shortest_Å": 2.6, "mean_Å": 2.75}}, "charge_e": -0.16, "volume_Å³": 19.2, "moment_μB": 0.0, "atoms_near": "Mo 1.46 2.14 0.20; Mo 0.02 -1.98 1.71; Mo -1.70 0.86 -1.86; Mo -2.49 -0.58 0.82; Mo 2.30 -0.95 -1.19; C -1.01 -2.42 -1.25; Mo -0.03 -1.29 -2.63; Mo -1.27 1.77 2.11; C 2.57 1.07 1.66; C 2.83 1.10 -1.27; C 0.83 -0.59 3.22; Mo 2.58 -1.10 2.04; C -3.01 1.61 0.67; Mo 1.53 1.32 -2.87; Mo 0.77 -3.43 -0.66; C -0.45 0.57 -3.51"}, "host_atoms_displaced_over_1_Å_at_the_start": {"C": 2, "Mo": 2}, "rise_in_the_cell's_pressure_on_insertion_GPa": 3.88, "estimated_change_at_a_relaxed_volume_eV": {"solution_energy": -0.22, "barrier": 0.01}, "at_the_top": {"neighbours": {"Mo": {"count": 9, "shortest_Å": 2.52, "mean_Å": 2.86}}, "charge_e": 0.0, "volume_Å³": 17.9, "moment_μB": 0.0}, "moving_most_across_the_top": "C, 3.4 Å from the guest", "at_the_end": {"neighbours": {"Mo": {"count": 9, "shortest_Å": 2.52, "mean_Å": 2.85}}, "charge_e": 0.08, "volume_Å³": 17.3, "moment_μB": 0.0}, "jump_Å": 2.49, "neighbours_left_behind": 5, "other_atoms_that_moved_over_1_Å": ["Mo 2.3", "C 1.3"], "band": [[0.0, 0.0], [0.1, 0.74], [0.2, 0.76], [0.3, 1.64], [0.6, 0.67], [0.7, 0.23], [0.9, 0.8], [1.9, 1.29], [2.3, 1.75], [2.5], [2.5, 1.91]], "other_bands'_tops_eV": ["2.15", "2.53 (unfinished)"], "moved_with_spin": false, "rise_in_the_cell's_pressure_from_start_to_top_GPa": -0.09}, "notes_on_the_results": {"doubts": ["The motion across the top is chiefly that of other atoms, so the barrier of the hopping atom's own step may differ."]}}, {"cell": 1, "solution_energy_eV": {"r²SCAN": 2.05, "PBEsol": 2.07, "RPBE": 2.18}, "barrier_eV": {"r²SCAN": 1.78, "PBEsol": 1.89, "RPBE": 1.74}, "top_over_the_element_eV": {"r²SCAN": 3.83, "PBEsol": 3.96, "RPBE": 3.92}, "end_over_start_eV": {"r²SCAN": 1.67, "PBEsol": 1.76, "RPBE": 1.62}, "log10_of_the_hop's_rate_per_s": {"100 °C": {"r²SCAN": -11.1, "PBEsol": -12.6, "RPBE": -10.6, "spread": 2.0}, "400 °C": {"r²SCAN": -0.2, "PBEsol": -1.0, "RPBE": 0.1, "spread": 1.1}}, "in_r²SCAN": {"start's_distance_from_the_void_Å": 0.5, "at_the_start": {"neighbours": {"C": {"count": 1, "shortest_Å": 2.25, "mean_Å": 2.25}, "Mo": {"count": 10, "shortest_Å": 2.69, "mean_Å": 2.85}}, "charge_e": 0.14, "volume_Å³": 16.5, "moment_μB": 0.0, "atoms_near": "C -0.10 2.24 -0.26; Mo 2.34 -0.28 -1.30; Mo -1.13 -2.45 0.23; Mo -0.07 -1.62 -2.16; Mo 1.12 -0.13 2.46; Mo -1.76 -0.22 2.05; Mo -2.21 1.59 -0.40; C -0.13 -1.85 2.11; Mo 0.33 1.73 -2.20; C 1.59 -2.28 -0.91; Mo 1.94 2.20 0.37; C -2.80 -1.43 0.50; Mo -0.67 2.61 1.71; Mo 1.85 -2.43 1.22; Mo -3.01 -0.97 -1.71"}, "host_atoms_displaced_over_1_Å_at_the_start": {"C": 1}, "rise_in_the_cell's_pressure_on_insertion_GPa": 4.41, "estimated_change_at_a_relaxed_volume_eV": {"solution_energy": -0.29, "barrier": -0.18}, "at_the_top": {"neighbours": {"Mo": {"count": 7, "shortest_Å": 2.56, "mean_Å": 2.73}}, "charge_e": -0.24, "volume_Å³": 19.9, "moment_μB": 0.0}, "moving_most_across_the_top": "the guest", "at_the_end": {"neighbours": {"Mo": {"count": 10, "shortest_Å": 2.61, "mean_Å": 2.91}}, "charge_e": -0.2, "volume_Å³": 19.4, "moment_μB": 0.0}, "jump_Å": 2.32, "neighbours_left_behind": 5, "other_atoms_that_moved_over_1_Å": ["C 2.0", "Mo 1.6", "C 1.1"], "band": [[0.0, 0.0], [0.3, 0.95], [0.4, 0.81], [0.5, 0.92], [0.8, 1.26], [1.6, 1.81], [2.3, 1.62]], "other_bands'_tops_eV": ["2.23", "2.53 (unfinished)", "3.73 (unfinished)", "3.85 (unfinished)"], "moved_with_spin": false, "rise_in_the_cell's_pressure_from_start_to_top_GPa": 1.23}}, {"cell": 2, "took_the_site_of_a_host_atom": "C", "solution_energy_eV": {"r²SCAN": 0.82, "PBEsol": 0.74, "RPBE": 0.97}, "barrier_eV": {"r²SCAN": 1.18, "PBEsol": 1.09, "RPBE": 1.08}, "top_over_the_element_eV": {"r²SCAN": 2.0, "PBEsol": 1.84, "RPBE": 2.05}, "end_over_start_eV": {"r²SCAN": 1.01, "PBEsol": 0.92, "RPBE": 0.9}, "log10_of_the_hop's_rate_per_s": {"100 °C": {"r²SCAN": -3.0, "PBEsol": -1.9, "RPBE": -1.7, "spread": 1.3}, "400 °C": {"r²SCAN": 4.3, "PBEsol": 5.0, "RPBE": 5.0, "spread": 0.7}}, "host_settled_by_eV": {"r²SCAN": 0.11}, "in_r²SCAN": {"start's_distance_from_the_void_Å": 1.6, "at_the_start": {"neighbours": {"C": {"count": 1, "shortest_Å": 2.51, "mean_Å": 2.51}, "Mo": {"count": 8, "shortest_Å": 2.55, "mean_Å": 2.73}}, "charge_e": -0.13, "volume_Å³": 18.0, "moment_μB": 0.0, "atoms_near": "C 0.84 -0.52 2.31; Mo -1.85 1.66 -0.57; Mo 0.79 -2.22 -1.08; Mo 2.54 -0.25 0.67; Mo 1.03 2.02 -1.45; Mo -1.23 0.51 2.34; Mo -1.47 -1.02 -2.11; Mo -0.40 -2.17 1.77; Mo -2.99 -0.72 0.36; Mo -0.10 3.06 1.56; C -2.33 -1.32 2.21; C 2.43 0.37 -2.47; C -2.88 1.51 1.31; Mo 1.57 1.30 2.93"}, "host_atoms_displaced_over_1_Å_at_the_start": {"C": 5}, "rise_in_the_cell's_pressure_on_insertion_GPa": 4.1, "estimated_change_at_a_relaxed_volume_eV": {"solution_energy": -0.21, "barrier": 0.0}, "at_the_top": {"neighbours": {"Mo": {"count": 8, "shortest_Å": 2.54, "mean_Å": 2.72}}, "charge_e": -0.14, "volume_Å³": 17.8, "moment_μB": 0.0, "atoms_near": "Mo 0.25 -0.05 -2.53; Mo 1.86 -1.84 0.03; Mo -1.30 1.78 1.43; Mo -2.42 -0.02 -1.11; C 0.22 -1.99 1.75; Mo 0.94 -0.17 2.52; Mo 2.49 1.18 0.25; Mo -1.81 -1.05 1.83; C 0.80 2.76 0.00; Mo -0.95 2.67 -1.26; C -1.53 1.29 -2.64; C -1.00 0.45 3.14; C -3.41 -0.05 0.78"}, "moving_most_across_the_top": "Mo, 2.6 Å from the guest", "at_the_end": {"neighbours": {"Mo": {"count": 9, "shortest_Å": 2.56, "mean_Å": 2.78}}, "charge_e": -0.17, "volume_Å³": 17.7, "moment_μB": 0.0}, "jump_Å": 1.96, "neighbours_left_behind": 5, "other_atoms_that_moved_over_1_Å": ["Mo 1.0"], "band": [[0.0, 0.0], [0.0, 0.14], [0.1, 0.29], [0.6, 0.59], [1.0, 0.85], [1.4, 1.1], [1.7, 1.27], [2.0, 1.13]], "other_bands'_tops_eV": ["1.27", "1.27", "1.80 (unfinished)", "2.89 (unfinished)"], "moved_with_spin": false, "rise_in_the_cell's_pressure_from_start_to_top_GPa": 0.01}}, {"cell": 2, "solution_energy_eV": {"r²SCAN": 2.63, "PBEsol": 2.19, "RPBE": 2.56}, "barrier_eV": {"r²SCAN": 1.43, "PBEsol": 1.62, "RPBE": 1.35}, "top_over_the_element_eV": {"r²SCAN": 4.06, "PBEsol": 3.81, "RPBE": 3.91}, "end_over_start_eV": {"r²SCAN": 0.79, "PBEsol": 0.82, "RPBE": 0.64}, "log10_of_the_hop's_rate_per_s": {"100 °C": {"r²SCAN": -6.4, "PBEsol": -9.0, "RPBE": -5.3, "spread": 3.7}, "400 °C": {"r²SCAN": 2.5, "PBEsol": 1.0, "RPBE": 3.0, "spread": 2.0}}, "in_r²SCAN": {"start's_distance_from_the_void_Å": 1.6, "at_the_start": {"neighbours": {"Mo": {"count": 9, "shortest_Å": 2.55, "mean_Å": 2.85}}, "charge_e": 0.01, "volume_Å³": 17.6, "moment_μB": 0.0, "atoms_near": "Mo -0.30 1.91 1.66; Mo 1.16 -2.18 0.68; Mo -2.52 0.64 -0.27; Mo 2.02 -0.33 -1.65; C -2.42 -0.88 1.12; Mo -0.73 1.08 -2.51; Mo 1.37 2.30 -0.97; C -0.28 -2.81 -0.93; C -2.12 -0.70 -2.08; C 1.35 0.82 2.67; Mo 0.08 -0.90 3.00; Mo -0.26 -1.74 -2.73; Mo -2.29 -2.25 -0.60; C -1.87 2.55 -1.23; Mo 2.67 1.66 1.28; C 2.81 -1.92 -0.64; C -0.26 -2.79 2.17; C 0.89 -0.16 -3.44; C 3.25 1.27 -0.78"}, "host_atoms_displaced_over_1_Å_at_the_start": {"C": 5, "Mo": 1}, "rise_in_the_cell's_pressure_on_insertion_GPa": 3.82, "estimated_change_at_a_relaxed_volume_eV": {"solution_energy": -0.21, "barrier": -0.17}, "at_the_top": {"neighbours": {"C": {"count": 1, "shortest_Å": 2.47, "mean_Å": 2.47}, "Mo": {"count": 9, "shortest_Å": 2.46, "mean_Å": 2.82}}, "charge_e": 0.02, "volume_Å³": 17.6, "moment_μB": 0.0, "atoms_near": "Mo -0.01 -2.46 -0.08; C -0.31 1.10 2.19; Mo -1.54 1.90 0.65; Mo 1.87 1.86 0.39; Mo 0.82 -0.49 -2.50; Mo 0.20 2.11 -1.79; Mo -1.12 -1.04 2.34; Mo 1.89 -1.31 1.76; C 2.21 1.12 -1.65; C 1.66 -2.05 -1.45; Mo 3.07 -0.59 -0.74; C 0.14 3.26 0.21; Mo -3.19 0.30 -1.04; C -2.18 2.13 -1.51; C -1.41 -2.93 1.45"}, "moving_most_across_the_top": "the guest", "at_the_end": {"neighbours": {"C": {"count": 1, "shortest_Å": 2.29, "mean_Å": 2.29}, "Mo": {"count": 9, "shortest_Å": 2.57, "mean_Å": 2.82}}, "charge_e": 0.11, "volume_Å³": 17.0, "moment_μB": 0.0}, "neighbours_left_behind": 4, "other_atoms_that_moved_over_1_Å": ["C 1.3", "Mo 1.1", "C 1.0"], "band": [[0.0, 0.0], [0.1, 0.33], [0.2, 0.52], [0.2, 0.64], [0.4, 0.76], [0.9, 1.16], [1.4, 1.41], [1.7, 1.18], [1.9, 0.89], [2.1, 0.81]], "other_bands'_tops_eV": ["1.41", "1.45", "2.71 (unfinished)"], "moved_with_spin": false, "rise_in_the_cell's_pressure_from_start_to_top_GPa": 1.31}}, {"cell": 3, "solution_energy_eV": {"r²SCAN": 2.42, "PBEsol": 2.21, "RPBE": 2.46}, "barrier_eV": {"r²SCAN": 1.21, "PBEsol": 1.36, "RPBE": 1.21}, "top_over_the_element_eV": {"r²SCAN": 3.63, "PBEsol": 3.57, "RPBE": 3.67}, "end_over_start_eV": {"r²SCAN": 0.0, "PBEsol": 0.2, "RPBE": -0.07}, "log10_of_the_hop's_rate_per_s": {"100 °C": {"r²SCAN": -3.5, "PBEsol": -5.4, "RPBE": -3.5, "spread": 1.9}, "400 °C": {"r²SCAN": 4.1, "PBEsol": 3.0, "RPBE": 4.1, "spread": 1.1}}, "in_r²SCAN": {"start's_distance_from_the_void_Å": 0.7, "at_the_start": {"neighbours": {"C": {"count": 2, "shortest_Å": 2.27, "mean_Å": 2.31}, "Mo": {"count": 8, "shortest_Å": 2.6, "mean_Å": 2.84}}, "charge_e": 0.46, "volume_Å³": 16.4, "moment_μB": 0.0, "atoms_near": "C -1.68 -0.40 1.48; C 2.31 0.42 0.05; Mo 1.14 1.87 -1.41; Mo 1.72 -1.56 1.20; Mo -0.95 -0.26 -2.45; C -1.68 -1.92 -1.03; Mo 0.00 0.07 2.76; Mo -1.86 1.68 1.34; C -0.99 1.75 -2.14; Mo -1.20 -2.43 1.31; C 1.15 0.31 -2.82; Mo 0.15 -2.85 -1.22; Mo -3.05 -0.73 -0.11"}, "host_atoms_displaced_over_1_Å_at_the_start": {"C": 2}, "rise_in_the_cell's_pressure_on_insertion_GPa": 4.06, "estimated_change_at_a_relaxed_volume_eV": {"solution_energy": -0.24, "barrier": -0.08}, "at_the_top": {"neighbours": {"C": {"count": 2, "shortest_Å": 2.32, "mean_Å": 2.4}, "Mo": {"count": 8, "shortest_Å": 2.58, "mean_Å": 2.82}}, "charge_e": 0.33, "volume_Å³": 17.5, "moment_μB": 0.0, "atoms_near": "C 1.76 -1.07 -1.07; C 1.80 1.26 1.14; Mo 0.54 0.20 -2.51; Mo -0.72 -1.61 1.92; Mo -2.63 0.18 0.48; Mo -0.32 2.59 0.65; Mo 2.19 -0.81 1.57; C -2.24 -1.89 0.53; Mo 0.99 -2.84 0.05; Mo 2.85 0.73 -0.66; Mo 0.97 2.60 -1.61; C -1.62 0.13 -2.81; C -2.44 2.35 0.76; Mo 0.90 1.25 3.15"}, "moving_most_across_the_top": "the guest", "at_the_end": {"neighbours": {"Mo": {"count": 10, "shortest_Å": 2.56, "mean_Å": 2.87}}, "charge_e": -0.14, "volume_Å³": 18.4, "moment_μB": 0.0}, "jump_Å": 3.21, "neighbours_left_behind": 7, "other_atoms_that_moved_over_1_Å": ["C 1.5", "C 1.3", "Mo 1.3", "Mo 1.0"], "band": [[0.0, 0.0], [0.3, 0.17], [0.8, 0.58], [1.5, 1.19], [1.9, 1.31], [2.3, 1.24], [2.6, 1.07], [2.8, 0.82], [3.0, 0.5], [3.1, 0.08], [3.2, 0.05]], "other_bands'_tops_eV": ["1.35", "1.57 (unfinished)", "1.80 (unfinished)", "2.42 (unfinished)", "3.23 (unfinished)"], "moved_with_spin": false, "rise_in_the_cell's_pressure_from_start_to_top_GPa": 0.62}}, {"cell": 3, "took_the_site_of_a_host_atom": "Mo", "solution_energy_eV": {"PBEsol": 0.16, "RPBE": 0.61}, "barrier_eV": {"r²SCAN": 2.38, "PBEsol": 2.07}, "top_over_the_element_eV": {"PBEsol": 2.23, "RPBE": 2.77}, "end_over_start_eV": {"r²SCAN": 2.17, "PBEsol": 1.98, "RPBE": 1.95}, "log10_of_the_hop's_rate_per_s": {"100 °C": {"r²SCAN": -19.3, "PBEsol": -15.1, "RPBE": -16.2, "spread": 4.2}, "400 °C": {"r²SCAN": -4.7, "PBEsol": -2.4, "RPBE": -3.0, "spread": 2.3}}, "in_r²SCAN": {"start's_distance_from_the_void_Å": 2.0, "at_the_start": {"neighbours": {"Mo": {"count": 11, "shortest_Å": 2.66, "mean_Å": 2.91}}, "charge_e": -0.27, "volume_Å³": 19.3, "moment_μB": 0.0, "atoms_near": "Mo 1.44 -2.23 0.20; Mo 0.57 1.60 -2.17; Mo -1.28 -2.10 -1.28; Mo 0.03 1.47 2.36; Mo -1.21 2.55 0.08; Mo -2.52 -0.02 1.48; Mo -2.31 0.72 -1.68; Mo 1.79 2.36 0.14; Mo 2.62 0.26 1.44; Mo 2.67 -0.30 -1.60; C 1.11 -0.22 3.07; Mo -0.47 -1.59 2.84; C 1.16 -0.31 -3.17; C -2.20 2.03 1.91"}, "host_atoms_displaced_over_1_Å_at_the_start": {"C": 4, "Mo": 2}, "rise_in_the_cell's_pressure_on_insertion_GPa": 3.19, "estimated_change_at_a_relaxed_volume_eV": {"solution_energy": -0.14, "barrier": 0.06}, "at_the_top": {"neighbours": {"Mo": {"count": 12, "shortest_Å": 2.69, "mean_Å": 3.02}}, "charge_e": 0.1, "volume_Å³": 18.5, "moment_μB": 0.0}, "moving_most_across_the_top": "C, 4.6 Å from the guest", "at_the_end": {"neighbours": {"Mo": {"count": 13, "shortest_Å": 2.71, "mean_Å": 3.06}}, "charge_e": 0.14, "volume_Å³": 18.4, "moment_μB": 0.0}, "jump_Å": 2.57, "neighbours_left_behind": 4, "other_atoms_that_moved_over_1_Å": ["Mo 2.6", "Mo 2.5", "Mo 1.7", "C 1.7", "C 1.3", "Mo 1.3", "Mo 1.3", "C 1.2"], "band": [[0.0, 0.0], [0.2, 0.37], [0.5, 1.04], [1.0, 1.51], [1.4, 1.53], [1.6, 1.58], [1.7, 1.92], [1.8, 1.94], [2.0, 2.05], [2.3, 2.39], [2.6, 2.18]], "other_bands'_tops_eV": ["6.76 (unfinished)"], "moved_with_spin": false, "rise_in_the_cell's_pressure_from_start_to_top_GPa": -0.67}}], "run_times": ["a search for paths on the learned potential PET-MAD-S 1.6 (109 atoms): 2,360 s on 16 vCPUs (Intel Xeon).", "r²SCAN relaxations and elastic bands in our DFT code, for a guest in a void, 27 runs (109 atoms): 24 to 104 s each on one H100.", "searches for saddles and their ends with a learned potential, and not DFT, 12 runs (109 atoms): 31 to 151 s each on one shared H100.", "a search for paths on the learned potential PET-MAD-S 1.6, 5 runs (109 atoms): 1,014 to 2,068 s each on 4 vCPUs (AMD EPYC, Intel Xeon).", "searches for lower electronic states, and single points in r²SCAN, PBEsol and RPBE, in our DFT code, 9 runs (108 to 109 atoms): 29 to 100 s each on one H100.", "r²SCAN relaxation of an element's crystal in our DFT code (2 atoms): 33 s on 8 vCPUs (AMD EPYC).", "PBEsol relaxation of an element's crystal in our DFT code (2 atoms): 26 s on 8 vCPUs (AMD EPYC).", "RPBE relaxation of an element's crystal in our DFT code (2 atoms): 28 s on 8 vCPUs (AMD EPYC).", "searches for lower electronic states, and single points in r²SCAN, PBEsol and RPBE, in our DFT code (108 atoms): 27 s on one H200."]}